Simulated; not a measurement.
{"formula": "AgV2S4", "space_group": "P3m1", "property": "one free layer's structure and bands, and the energy to peel it off the crystal", "method": {"name": "r²SCAN+rVV10", "program": "dft", "known_error": "Layers with moments or a Hubbard U are all but untested against measurement, and in our tests of r²SCAN+rVV10 on others its exfoliation energies lay within the wide scatter of measurements for three crystals and 35% under the one measurement for a fourth, and of gapless layers only graphene has been compared, whose work function it put 0.3 eV too low."}, "notes": ["The layer's values leave out spin–orbit coupling.", "The free layer keeps the order of spins that it has within the crystal, and no other was tried.", "r²SCAN can give a metal moments that the real one lacks, so the layer's may be false, and so may the bands that it has with them.", "The crystal's spins or orbitals distort it. The bulk structure given here averages that out, but the layer keeps it, and its strain and contacts are counted from the distorted crystal.", "The shortest contact between the crystal's layers is S–S.", "The layer was relaxed with about 14 Å of vacuum between its images, keeping its symmetry, and wasn't tested for distortions or unstable vibrations. Its cell is converged to about 0.3% by its stress, with any steps made between relaxations in fixed cells.", "The space group and the ground state are the bulk crystal's, as are the sizes of the errors in the later notes, though their warnings about the method hold for the layer too.", "The remaining notes are on the crystal's structure and ground state.", "Without a U, r²SCAN+rVV10 can turn an insulating sulfide or selenide with moments into a metal, as r²SCAN did GaV₄S₈ in our tests, though most such metals had no gap in HSE06 either.", "r²SCAN+rVV10 can give a metal moments that are too large, or that the real one lacks, and can choose the wrong order."], "caution": "Some of these results are doubtful; see the notes after them.", "structure": {"free_layer": {"layer_group_in_its_standard_setting": "cm11", "cell": {"a": 3.217, "b": 5.606, "gamma": 90.0}, "columns": ["element", "x", "y", "height_Å", "moment_within_its_sphere_μB"], "atoms": [["Ag", 0.0, 0.3271, 0.206, 0.0], ["Ag", 0.5, 0.8271, 0.206, 0.0], ["V", 0.0, 0.6702, -3.656, 0.71], ["V", 0.5, 0.1702, -3.656, -0.71], ["V", 0.0, 0.3367, 3.656, -0.77], ["V", 0.5, 0.8367, 3.656, 0.77], ["S", 0.0, 0.3336, -5.081, 0.02], ["S", 0.5, 0.8336, -5.081, -0.02], ["S", 0.0, 0.3354, -2.207, 0.03], ["S", 0.5, 0.8354, -2.207, -0.03], ["S", 0.0, 0.6699, 2.178, -0.03], ["S", 0.5, 0.1699, 2.178, 0.03], ["S", 0.0, 0.6724, 5.081, -0.02], ["S", 0.5, 0.1724, 5.081, 0.02]], "relaxed_in": "r²SCAN+rVV10"}, "bulk_crystal": {"cell": {"a": 3.227, "c": 13.176}, "sites": [["Ag", "1a", 0, 0, 0], ["V", "1a", 0, 0, 0.2622], ["V", "1b", "1/3", "2/3", 0.7069], ["S", "1a", 0, 0, 0.5989], ["S", "1a", 0, 0, 0.8168], ["S", "1b", "1/3", "2/3", 0.15], ["S", "1b", "1/3", "2/3", 0.3702]], "relaxed_in": "r²SCAN+rVV10", "starting_structure": "a calculated one, made by putting other elements into a structure from the Materials Project or the Crystallography Open Database and relaxing it with the learned potential PET-OMat"}}, "values": {"exfoliation_energy_meV_per_Å2": 26.9, "exfoliation_energy_meV_per_atom": 35, "exfoliation_energy_from_a_better_stacking_meV_per_Å2": 27.4, "layer_band_gap_eV": 0.0, "layer_states_at_fermi_level_per_eV_per_atom": 0.3, "layer_work_function_eV": 5.96, "layer_magnetic_order": "antiferromagnetic", "layer_thickness_between_outermost_nuclei_Å": 10.16, "layer_strain_when_freed_percent": 0.0, "layer_spacing_in_the_crystal_Å": 13.18, "shortest_contact_between_layers_Å": 3.51}, "ground_state": {"method": "r²SCAN+rVV10", "program": "dft", "energy_above_hull_meV_per_atom": 36, "magnetic_order": "antiferromagnetic"}, "notes_on_the_results": {"notes": ["By an estimate from runs of rigid layers, the crystal would gain 0.5 meV/Å² by sliding its layers to another stacking.", "The cell given is the layer's magnetic one, with 2 times the area of its chemical cell.", "The remaining notes are on the crystal's structure and ground state.", "In its magnetic order, a distortion strains the crystal by up to 0.6% and shifts atoms by up to 0.05 Å, which is averaged out in the structure that is given."]}, "run_times": {"this_property": ["r²SCAN+rVV10 single point, 8 runs (14 atoms, spin-polarised): from 19 s (170 k-points, cell with vacuum) to 84 s (850 k-points) on 16 vCPUs (AMD EPYC), summing to 5.3 min.", "r²SCAN+rVV10 relaxation in a fixed cell, 3 runs (14 atoms, 170 k-points, spin-polarised, cell with vacuum): from 29 s (5 steps) to 39 s (4 steps) on 16 vCPUs, summing to 1.7 min.", "r²SCAN+rVV10 single point with band energies (14 atoms, 170 k-points, bands at 159 k-points, spin-polarised, cell with vacuum): 45 s on 16 vCPUs (AMD EPYC).", "Together these used 2.1 vCPU-hours."]}}